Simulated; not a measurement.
{"formula": "Ti5Nb2Pt", "space_group": "I4/mmm", "property": "magnetic ground state among collinear orders", "method": {"name": "r²SCAN", "program": "dft", "known_error": "On metals with no moment on V to Ni or in an f shell in our tests, it told rightly whether a magnet has a net moment or is an antiferromagnet in 4 of 7, gave moments to 7 of 18 that have no magnetic order, and made weak magnets' moments several times too large. Its competing phases and elements may have used any of our builds. Put on one zero, their energies agreed within 0.13 meV per atom in nine of ten, but about one magnetic run in fifty ended in another state."}, "notes": ["The moments are spins alone, and a site's is that within a sphere whose radius is about 0.4 of its atom's shortest bond.", "A label such as Ti1 counts that element's sites, in the structure's order.", "The values with spin–orbit coupling rest on a further run, with no atom moved and the spins started along c. All the others leave it out.", "r²SCAN can give a metal moments that are too large, or that the real one lacks, and can choose the wrong order."], "caution": "Some of these results are doubtful; see the notes after them.", "values": {"magnetic_order": "antiferromagnetic", "kind_of_order_is_decided_in_this_method": true, "net_moment_μB_per_formula_unit": 0.0, "site_moments_μB": {"Ti1": [0.94, -0.94], "Ti2": [0.18, -0.18, 0.0], "Nb": [0.35, -0.35]}, "with_spin_orbit": {"sizes_of_spin_moments_μB": {"Ti": {"from": 0.0, "to": 0.94}, "Nb": 0.35}}, "without_it_on_the_same_k_points": {"sizes_of_spin_moments_μB": {"Ti": {"from": 0.0, "to": 0.94}, "Nb": 0.35}}, "list_of_orders": [{"order": "the ground state's order (spins opposed in half of the Nb–Nb pairs at 3.19 Å, all of the Nb–Ti1 pairs at 3.23 Å, half at 4.54 Å, half of the Ti1–Ti1 pairs at 5.57 Å and all at 6.39 Å)", "energy_meV_per_magnetic_atom": -11.7}, {"order": "parallel spins (0.2 μB on Nb)", "energy_meV_per_magnetic_atom": 0}, {"order": "spins opposed in all of the Nb–Ti1 pairs at 3.23 Å, half at 4.54 Å, half of the Ti1–Ti1 pairs at 5.57 Å and all at 6.39 Å (0.3 μB on only half of the Nb)", "energy_meV_per_magnetic_atom": 25}, {"order": "spins opposed in all of the Nb–Nb pairs at 3.19 Å, all of the Nb–Ti1 pairs at 3.23 Å, none at 4.54 Å, all of the Ti1–Ti1 pairs at 5.57 Å and none at 6.39 Å", "energy_meV_per_magnetic_atom": 34}]}, "structure": {"cell": {"a": 6.448, "c": 6.399}, "sites": [["Ti", "2a", 0, 0, 0], ["Ti", "8f", 0.25, 0.25, 0.25], ["Nb", "4c", 0, 0.5, 0], ["Pt", "2b", 0, 0, 0.5]], "relaxed_in": "r²SCAN", "starting_structure": "a calculated one from the Alexandria database"}, "ground_state": {"method": "r²SCAN", "program": "dft", "energy_above_hull_meV_per_atom": 84}, "notes_on_the_results": {"notes": ["By their coarse meshes of k-points, the list's energies can be several meV off.", "Spins are opposed in half of the Ti1–Ti1 pairs at 5.57 Å and in all at 6.40 Å. The spins form (001) layers 3.2 Å apart, two up and two down.", "This is the lowest state found from seven collinear starts. The list's distances and energies, per magnetic atom, are from rougher runs with fewer k-points, on the structure relaxed from parallel spins. With the two compared states relaxed and with the full k-points, this state lies 12.8 meV per magnetic atom below parallel spins. The list leaves out further states, from +55 up. The atoms that count as magnetic here are 1/5 of the Ti.", "In its magnetic order, a distortion shifts atoms by up to 0.01 Å, which is averaged out in the structure that is given."]}}